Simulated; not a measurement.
{"material": "amorphous SiO₂/largely crystalline HfO₂ with an oxide layer of 75% Nb and 25% Be", "family": "dipole layers between amorphous silica and largely crystalline hafnia", "design": {"dopant": "Nb", "codopant": "Be", "share": 25}, "added_cations_1e14_per_cm2": {"Be": 1.81, "Nb": 5.44}, "method": "Learned potentials made this structure. NEP89 quenched the two films, and PET-MAD relaxed them, and then, with every mass set to 25 u, melted the middle of the stack at 5000 K, held it at 3200 K for 4.5 ps, cooled it to 1400 K in 9 ps and then to 100 K, and relaxed it. r²SCAN at 500 eV (PAW, Γ point, dipole correction) then relaxed it for up to 12 steps, towards 0.12 eV/Å. Atoms tagged 0 stayed where the potentials put them, and those tagged 2 moved as one body. The undoped stacks' and crystalline oxides' values were calculated beforehand in the DFT code, with the same PAW files. A threshold shift is the vacuum step of a blank, which is the same stack with a layer of HfO₂, less this stack's.", "check_against_measurements": "This method missed its check: for six elements, differences between mean shifts were 0.32 V off, where 0.25 was allowed and predicting no change gives 0.44. That supports a large change's direction, and not its size. The other quantities are unchecked. No measured shift was compared for Be. No measured shift was compared for Nb.", "limits": "There is no silicon channel, gate metal or fixed charge, and the layer was put at the interface by hand. The potentials have no explicit long-range electrostatics. PET-MAD's energies favour large dipoles more than r²SCAN's do, so it probably exaggerates differences between layers. The slab's free faces can set its gap. The melt's height is fixed by an assumed volume for each oxide, which the added thickness mostly repeats.", "note": "This is one small glass. Its step scatters from glass to glass by 0.6 to 1.2 V, depending on the layer, so only the mean of many is a prediction. A state's shares are as the DFT code divides it among the atoms, and another division would give other shares.", "zero_of_the_shifts": "The blank only adds HfO₂ to HfO₂, which should shift nothing, yet its vacuum step lies 0.26 ± 0.05 V from that of the stack with no layer, for an unknown cause. So the zero of these shifts is unsure by about that much, and those from the blank were mostly more negative than the measured ones. This layer's mean shift is negative from the blank and positive from the stack with no layer, so the calculation doesn't show which way it moves a threshold.", "threshold_shift_of_all_cells_V": {"mean": -0.161, "standard_error": 0.064, "cells": 128, "mean_from_the_stack_with_no_layer": 0.104}, "r2SCAN": {"vacuum_step_hafnia_less_silica_eV": -0.28, "slab_gap_eV": 2.547, "highest_filled_state_shares": {"Si": 0.0, "O": 0.92, "Hf": 0.05, "Nb": 0.0, "Be": 0.02}, "lowest_empty_state_shares": {"Si": 0.01, "O": 0.32, "Hf": 0.04, "Nb": 0.64, "Be": 0.0}, "threshold_shift_V": -1.116, "largest_force_left_eV_per_angstrom": 0.092, "dopants": {"Be": {"effective_coordination_number": 3.74, "oxygen_bond_angstrom": 1.614, "share_of_its_oxygens_on_Si": 0.12, "share_of_its_oxygens_on_Hf": 0.75}, "Nb": {"effective_coordination_number": 4.83, "oxygen_bond_angstrom": 1.92, "share_of_its_oxygens_on_Si": 0.16, "share_of_its_oxygens_on_Hf": 0.6}}, "Si_O_Si_bridges": 45, "oxygens_on_one_Si": 6, "O_O_bonds": 0}, "structure_from_the_learned_potentials": {"cell_angstrom": [10.5, 10.5, 29.0], "elements": "Si O O Si O O O O O O O O O O Si O O O O Si O Si O Si O O O Si O O Si O Si Si O O O O O Si O O Si Si Si Si Si O O O O O O Si Si O O O Si Si Si Si O O O O O O Si Si O O O O Hf O O Hf Hf O O Hf O O O O O Hf Hf O O Hf Hf O O Hf O O O O O Hf O O O Hf Hf Hf O O Hf O O O Hf O O O O O O O O Hf O Hf Hf Hf Hf O O O O O O O O Hf Hf Hf Hf O O O Nb Be Be Nb O O O Nb O O O O Nb O Nb O Nb O O O O O O O O", "tags": "1001111100110100100000001010110110011001000101000001100100111100111110012212212222211111122211212111212122211212122211221122112121112212122211111111111111111111111111111", "positions_angstrom": [[5.511, 5.151, 9.785], [6.033, 1.217, 6.201], [3.886, 8.082, 8.516], [2.622, 4.448, 12.835], [2.907, 9.274, 14.826], [9.15, 4.663, 11.559], [10.202, 0.675, 9.664], [6.91, 4.463, 10.073], [4.447, 2.524, 7.927], [1.002, 2.716, 5.164], [3.563, 5.732, 12.609], [6.69, 0.23, 12.282], [8.086, 0.843, 7.886], [1.496, 7.944, 9.66], [3.244, 1.565, 8.457], [6.092, 9.52, 7.733], [0.065, 6.868, 11.58], [9.304, 9.105, 7.935], [6.905, 5.936, 5.929], [1.547, 9.244, 5.767], [5.449, 5.414, 8.18], [9.769, 4.477, 8.396], [0.288, 3.91, 7.296], [2.596, 6.413, 5.89], [4.119, 10.477, 12.414], [10.462, 9.365, 5.488], [8.372, 9.845, 10.285], [6.982, 0.121, 6.903], [5.086, 7.762, 13.139], [4.274, 4.182, 10.146], [2.14, 1.703, 5.778], [1.275, 4.598, 11.949], [5.115, 6.205, 12.56], [4.805, 9.402, 8.704], [7.857, 9.764, 5.834], [8.999, 3.335, 9.282], [6.344, 8.37, 18.184], [8.753, 5.523, 7.706], [1.642, 5.239, 5.292], [3.889, 2.784, 10.832], [5.622, 3.816, 6.028], [9.032, 7.354, 5.872], [8.516, 5.862, 6.142], [7.764, 1.376, 12.708], [4.952, 2.414, 6.376], [9.678, 10.481, 11.093], [9.152, 8.893, 6.3], [4.192, 6.049, 5.871], [2.104, 0.169, 5.226], [2.278, 7.878, 5.185], [9.487, 4.816, 5.281], [2.773, 2.025, 9.923], [0.3, 9.452, 11.569], [5.515, 5.344, 6.544], [2.284, 7.912, 8.268], [5.288, 9.621, 10.243], [2.138, 6.531, 7.446], [2.01, 1.713, 7.415], [8.988, 10.4, 8.851], [1.018, 8.082, 11.181], [0.07, 5.309, 11.146], [8.188, 3.723, 10.655], [3.814, 0.082, 8.294], [1.738, 9.137, 7.371], [0.196, 5.229, 9.53], [7.657, 2.577, 11.64], [5.47, 6.318, 10.952], [5.148, 1.758, 10.822], [5.369, 0.266, 11.384], [0.465, 4.179, 5.706], [3.65, 2.209, 5.429], [3.355, 3.09, 12.309], [7.286, 10.064, 23.77], [2.038, 3.053, 23.787], [7.692, 8.33, 19.71], [2.039, 10.058, 23.775], [4.482, 6.55, 23.836], [2.312, 8.375, 19.709], [5.911, 3.053, 22.296], [9.726, 3.057, 23.833], [7.286, 3.06, 23.763], [0.666, 10.058, 22.304], [9.728, 6.56, 23.827], [5.82, 3.212, 16.336], [1.021, 9.996, 20.203], [8.975, 8.043, 17.989], [9.894, 5.992, 16.635], [2.848, 5.146, 16.371], [7.687, 4.726, 19.655], [2.038, 6.56, 23.786], [4.482, 3.048, 23.831], [0.668, 3.059, 22.312], [2.438, 4.812, 19.766], [6.136, 3.192, 19.983], [10.051, 4.808, 22.018], [1.407, 8.53, 16.168], [2.075, 8.306, 21.824], [3.5, 9.997, 19.948], [1.998, 10.317, 16.947], [6.296, 1.207, 18.145], [7.323, 8.307, 21.819], [6.425, 5.317, 15.608], [10.049, 8.309, 22.012], [3.803, 8.306, 18.065], [2.078, 4.81, 21.831], [8.581, 8.308, 23.401], [3.33, 1.3, 23.409], [4.83, 2.922, 18.437], [3.512, 6.609, 19.911], [7.324, 4.816, 21.814], [1.935, 1.284, 19.606], [4.481, 10.05, 23.834], [6.246, 6.522, 20.14], [9.728, 10.058, 23.826], [8.578, 1.308, 23.398], [7.321, 1.309, 21.812], [7.321, 7.162, 15.565], [6.767, 5.247, 17.894], [10.05, 1.311, 22.014], [4.795, 1.301, 22.012], [8.699, 2.844, 19.932], [7.438, 1.751, 14.242], [4.8, 4.804, 22.021], [3.33, 8.3, 23.409], [0.907, 3.284, 20.273], [5.041, 6.647, 18.46], [8.578, 4.808, 23.401], [7.637, 1.183, 19.755], [5.912, 10.054, 22.301], [4.021, 4.79, 18.253], [4.965, 0.595, 15.886], [0.923, 6.47, 20.149], [2.074, 1.313, 21.824], [4.798, 8.302, 22.018], [3.718, 1.205, 18.159], [7.288, 6.559, 23.78], [8.667, 10.065, 19.689], [0.669, 6.559, 22.309], [5.917, 6.554, 22.306], [3.333, 4.801, 23.414], [4.904, 9.98, 18.561], [8.815, 6.492, 19.813], [10.043, 8.74, 15.465], [8.205, 4.436, 15.235], [3.607, 8.888, 13.213], [10.21, 2.946, 19.282], [1.802, 2.946, 15.083], [10.288, 6.427, 18.462], [2.184, 1.519, 14.583], [1.054, 7.938, 18.07], [0.374, 3.334, 15.621], [3.124, 1.046, 16.082], [1.522, 5.224, 17.97], [4.664, 6.078, 16.287], [2.926, 2.982, 16.482], [3.359, 2.966, 19.834], [6.867, 1.603, 16.084], [6.155, 10.037, 20.184], [9.477, 4.036, 16.48], [2.344, 8.12, 12.123], [8.365, 8.507, 16.27], [9.257, 0.782, 12.426], [9.57, 4.444, 18.505], [8.368, 2.368, 16.903], [5.972, 5.359, 13.618], [2.05, 6.777, 15.639], [7.578, 10.174, 16.155], [2.397, 4.289, 14.421], [0.429, 1.792, 18.49]]}, "structure_after_r2SCAN": {"cell_angstrom": [10.5, 10.5, 29.0], "elements": "Si O O Si O O O O O O O O O O Si O O O O Si O Si O Si O O O Si O O Si O Si Si O O O O O Si O O Si Si Si Si Si O O O O O O Si Si O O O Si Si Si Si O O O O O O Si Si O O O O Hf O O Hf Hf O O Hf O O O O O Hf Hf O O Hf Hf O O Hf O O O O O Hf O O O Hf Hf Hf O O Hf O O O Hf O O O O O O O O Hf O Hf Hf Hf Hf O O O O O O O O Hf Hf Hf Hf O O O Nb Be Be Nb O O O Nb O O O O Nb O Nb O Nb O O O O O O O O", "tags": "1001111100110100100000001010110110011001000101000001100100111100111110012212212222211111122211212111212122211212122211221122112121112212122211111111111111111111111111111", "positions_angstrom": [[5.49, 5.094, 9.769], [6.033, 1.217, 6.201], [3.886, 8.082, 8.516], [2.584, 4.39, 12.769], [2.862, 9.254, 14.77], [9.096, 4.623, 11.515], [10.163, 0.662, 9.702], [6.845, 4.326, 10.06], [4.447, 2.524, 7.927], [1.002, 2.716, 5.164], [3.486, 5.689, 12.482], [6.671, 0.156, 12.257], [8.086, 0.843, 7.886], [1.472, 7.892, 9.644], [3.244, 1.565, 8.457], [6.092, 9.52, 7.733], [0.086, 6.796, 11.619], [9.304, 9.105, 7.935], [6.905, 5.936, 5.929], [1.547, 9.244, 5.767], [5.449, 5.414, 8.18], [9.769, 4.477, 8.396], [0.288, 3.91, 7.296], [2.596, 6.413, 5.89], [4.088, 10.448, 12.372], [10.462, 9.365, 5.488], [8.361, 9.774, 10.272], [6.982, 0.121, 6.903], [5.046, 7.682, 13.103], [4.232, 4.143, 10.107], [2.14, 1.703, 5.778], [1.221, 4.466, 11.902], [5.05, 6.136, 12.496], [4.805, 9.402, 8.704], [7.857, 9.764, 5.834], [8.989, 3.317, 9.229], [6.305, 8.288, 17.992], [8.753, 5.523, 7.706], [1.642, 5.239, 5.292], [3.886, 2.747, 10.82], [5.622, 3.816, 6.028], [9.032, 7.354, 5.872], [8.516, 5.862, 6.142], [7.763, 1.287, 12.669], [4.952, 2.414, 6.376], [9.659, 10.399, 11.102], [9.152, 8.893, 6.3], [4.192, 6.049, 5.871], [2.104, 0.169, 5.226], [2.278, 7.878, 5.185], [9.487, 4.816, 5.281], [2.762, 1.988, 9.924], [0.291, 9.373, 11.537], [5.515, 5.344, 6.544], [2.284, 7.912, 8.268], [5.29, 9.593, 10.233], [2.138, 6.531, 7.446], [2.01, 1.713, 7.415], [8.969, 10.388, 8.862], [1.021, 8.01, 11.176], [0.036, 5.251, 11.146], [8.171, 3.65, 10.606], [3.814, 0.082, 8.294], [1.738, 9.137, 7.371], [0.175, 5.225, 9.529], [7.738, 2.418, 11.522], [5.46, 6.272, 10.906], [5.153, 1.731, 10.799], [5.351, 0.237, 11.371], [0.465, 4.179, 5.706], [3.65, 2.209, 5.429], [3.363, 3.042, 12.296], [7.244, 9.978, 23.601], [1.996, 2.967, 23.618], [7.629, 8.251, 19.552], [1.996, 9.972, 23.606], [4.439, 6.464, 23.667], [2.261, 8.31, 19.546], [5.868, 2.967, 22.127], [9.683, 2.971, 23.664], [7.243, 2.974, 23.594], [0.623, 9.972, 22.134], [9.685, 6.474, 23.658], [5.731, 3.13, 16.19], [0.977, 9.913, 20.021], [8.926, 7.973, 17.849], [9.812, 5.921, 16.486], [2.781, 5.104, 16.246], [7.648, 4.621, 19.506], [1.995, 6.474, 23.617], [4.439, 2.962, 23.662], [0.625, 2.973, 22.143], [2.378, 4.727, 19.609], [6.092, 3.098, 19.828], [10.008, 4.722, 21.849], [1.301, 8.467, 16.043], [2.032, 8.22, 21.654], [3.456, 9.936, 19.766], [1.886, 10.248, 16.843], [6.229, 1.128, 17.997], [7.28, 8.221, 21.649], [6.356, 5.209, 15.503], [10.006, 8.223, 21.843], [3.744, 8.236, 17.902], [2.035, 4.724, 21.661], [8.538, 8.222, 23.231], [3.288, 1.214, 23.24], [4.768, 2.851, 18.295], [3.453, 6.533, 19.743], [7.282, 4.73, 21.645], [1.883, 1.202, 19.427], [4.438, 9.964, 23.665], [6.198, 6.451, 19.969], [9.685, 9.972, 23.657], [8.535, 1.222, 23.228], [7.278, 1.223, 21.643], [7.24, 7.054, 15.436], [6.715, 5.131, 17.751], [10.007, 1.225, 21.844], [4.752, 1.215, 21.843], [8.668, 2.744, 19.776], [7.393, 1.735, 14.158], [4.757, 4.718, 21.852], [3.287, 8.214, 23.24], [0.857, 3.203, 20.093], [4.974, 6.576, 18.316], [8.535, 4.722, 23.232], [7.597, 1.096, 19.6], [5.869, 9.968, 22.132], [3.958, 4.712, 18.11], [4.886, 0.534, 15.742], [0.867, 6.387, 19.987], [2.031, 1.227, 21.655], [4.755, 8.216, 21.849], [3.659, 1.133, 17.988], [7.245, 6.473, 23.611], [8.617, 9.98, 19.53], [0.626, 6.473, 22.14], [5.874, 6.468, 22.137], [3.29, 4.715, 23.245], [4.855, 9.9, 18.386], [8.755, 6.401, 19.658], [9.933, 8.634, 15.34], [8.137, 4.356, 15.086], [3.607, 8.855, 13.187], [10.164, 2.857, 19.104], [1.767, 2.902, 15.025], [10.217, 6.346, 18.315], [2.104, 1.475, 14.469], [0.986, 7.857, 17.923], [0.308, 3.313, 15.449], [3.033, 0.958, 15.964], [1.452, 5.162, 17.822], [4.604, 6.016, 16.162], [2.812, 2.906, 16.376], [3.314, 2.879, 19.679], [6.794, 1.518, 15.99], [6.111, 9.938, 20.003], [9.407, 3.969, 16.33], [2.362, 8.079, 12.084], [8.258, 8.413, 16.148], [9.24, 0.632, 12.468], [9.518, 4.358, 18.356], [8.287, 2.305, 16.8], [5.867, 5.22, 13.515], [2.0, 6.74, 15.498], [7.483, 10.091, 16.017], [2.369, 4.251, 14.345], [0.383, 1.713, 18.305]]}, "run_times": ["melt and quench of 2 cells with the learned potential PET-MAD, 64 runs (169 atoms): 3,645 to 6,798 s each on 4 vCPUs (AMD EPYC).", "r²SCAN relaxation, 128 runs (169 atoms): 113 to 1,267 s each on 16 vCPUs (AMD EPYC, Intel Xeon).", "HSE06 single point, 4 runs (169 atoms): 490 to 841 s each on 16 vCPUs (AMD EPYC, Intel Xeon)."]}